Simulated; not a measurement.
{"formula": "Tb5Tl3", "space_group": "I4/mcm", "property": "orbital make-up of the electronic states", "method": {"name": "r²SCAN, with Löwdin's projections of the states", "program": "our DFT code", "known_error": "In our tests on 61 crystals, our DFT code and VASP agreed within 0.05 eV on a centre and 1 point on a share nine times in ten, but another choice of orbitals often changes a share by 10 to 60% of itself, and typically moves a centre by 0.1 eV, or by 0.3 for an early metal's d and 0.7 for a metal's p."}, "notes": ["Our DFT code projects the states on free atoms' orbitals, made orthogonal by Löwdin's method, and our own script averages over energy, so counts and shares are approximate.", "A shell's centre is the mean energy of the middle 80% of its filled states, over all its element's atoms, and its marks are the means around their 10% and 90% points. Its count includes its share of the bonds, so a formally empty shell has one too.", "Energies are from the Fermi level, and states are counted down to −17 eV. A shell may have gaps between its marks, so its centre is a mean and needn't be a level. Weight in a distant band can pull a mark far out, and the centre too.", "Densities of states are of both spins, and are converged to about 5%, except beside narrow peaks and in dips. Those at the Fermi level are averaged over about 0.1 eV, so beside a steep edge they take in its tail.", "The rest of the states lies in shells that aren't named, such as most elements' outer s, or in no orbital, as between the atoms. Most metals' empty p shells aren't projected on, so their neighbours' counts and shares take in part of that weight.", "The d shell of Tb is wide enough to take in part of the neighbours' states, so its weight in the filled states and at the Fermi level can be too high.", "These states are calculated without spin–orbit coupling, which would split Tl 6p.", "The remaining notes are on the crystal's structure and ground state.", "Tb is calculated as trivalent, with its 4f electrons held in the core, so their moment and levels are left out. Its PAW file is pslibrary's, regenerated with an added f projector that was set by agreement with VASP.", "The ground state's values with spin–orbit coupling are our DFT code's without it, plus the changes that VASP finds in r²SCAN, since our DFT code can't add it with our PAW files that hold 4f electrons in the core."], "caution": "The crystal's structure or ground state is in some doubt; see the notes after the results.", "values": {"filled_shells": {"Tb 5d": {"electrons_per_atom": 1.9, "centre_eV": -1.53, "lower_mark_eV": -5.9, "upper_mark_eV": -0.3}, "Tl 6s": {"electrons_per_atom": 1.3, "centre_eV": -6.93, "lower_mark_eV": -8.1, "upper_mark_eV": -4.9}, "Tl 6p": {"electrons_per_atom": 2.5, "centre_eV": -1.61, "lower_mark_eV": -3.8, "upper_mark_eV": -0.5}}, "states_at_the_fermi_level_per_eV_per_atom": 0.61, "mean_states_per_eV_per_atom_in_ranges_from_the_fermi_level": {"−1.5 to 0 eV": 0.89, "−0.3 to 0 eV": 0.64, "0 to 0.3 eV": 0.95, "0 to 1.5 eV": 0.96}, "shares_at_the_fermi_level_percent": {"Tb 5d": 76, "Tl 6p": 16, "Tl 6s": 1, "the rest": 7}, "states_at_the_fermi_level_per_eV_per_atom_of_its_element": {"Tb 5d": 0.74, "Tl 6s": 0.015, "Tl 6p": 0.25}}, "structure": {"cell": {"a": 8.06, "c": 14.33}, "sites": [["Tb", "4c", 0, 0, 0], ["Tb", "16l", 0.1621, 0.6621, 0.1507], ["Tl", "4a", 0, 0, 0.25], ["Tl", "8h", 0.3661, 0.8661, 0]], "relaxed_in": "r²SCAN", "starting_structure": "a calculated one from the Materials Project"}, "ground_state": {"method": "r²SCAN", "program": "our DFT code", "energy_above_hull_meV_per_atom": 34, "magnetic_order_without_4f_moments": "none"}, "notes_on_the_results": {"notes": ["Within 1.5 eV of the Fermi level the density of states, per eV and atom and averaged over about 0.1 eV, is highest (1.49) at +0.45 eV. It stays above half of that from +0.08 to +1.23 eV. Within 1.5 eV of the Fermi level it is lowest (0.30) at the upper end of that range.", "The remaining notes are on the crystal's structure and ground state.", "Another structure of this formula, one from the Materials Project in space group I4/mcm too but with its atoms arranged differently, lies 28 meV per atom below the crystal.", "Its lanthanide's own metal may have a lower magnetic order or stacking than we have counted, which could raise the energy above the hull slightly.", "In r²SCAN the crystal came out without moments, but a metal with much Tb can have a lower state with weak 5d moments, as the element has. Its formation energy, and any height above the hull, would then be slightly too high."]}, "run_times": {"this_property": ["Our DFT code, r²SCAN single point with density of states (16 atoms, 5×5×5 k-mesh, 10×10×10 k-mesh for the density of states): 52 s on 16 vCPUs (AMD EPYC)."]}}